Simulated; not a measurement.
{"formula": "FeRu4Ga3", "space_group": "I4/mmm", "property": "Mössbauer parameters", "of": {"nucleus": "99Ru"}, "method": {"name": "r²SCAN", "program": "dft", "known_error": "In our tests its isomer shifts missed 11 measured ones by 0.06 mm/s on average, of a range of 1.9."}, "notes": ["The parameters are for atoms at rest. Velocities are for the γ ray of 89.4 keV. The coupling is eQVzz, for the excited level's tabulated quadrupole moment Q of +231 mb (Stone, IAEA, INDC(NDS)-0833, 2021).", "The hyperfine field rests on the calculated magnetic order, leaves out its orbital and dipolar parts, which can be as large, and isn't given as a value. In our tests on two oxides, with parallel spins, it was 0.9 and 2.9 times the measured one.", "The isomer shift is against Ru metal, from the density at the nucleus by a straight line that is fitted to the measured shifts of 11 sites. Four of those are complex ions, which we calculated in salts of our own choice. We haven't compared this nucleus's calculated couplings with measured ones.", "The gradients are those of the magnetic state, whose order, uneven filling of the orbitals or slight distortion can give a site a gradient or an asymmetry that the structure's symmetry forbids.", "A range runs over a site's atoms, which the magnetic state makes differ.", "The remaining notes are on the crystal's structure and ground state.", "r²SCAN can give a metal moments that are too large, or that the real one lacks, and can choose the wrong order."], "structure": {"cell": {"a": 4.218, "c": 11.968}, "sites": [["Fe", "2a", 0, 0, 0], ["Ru", "8g", 0, 0.5, 0.1239], ["Ga", "2b", 0, 0, 0.5], ["Ga", "4e", 0, 0, 0.2494]], "relaxed_in": "r²SCAN", "starting_structure": "a guess, made by putting other elements into another crystal's structure, and relaxing or resizing it with learned potentials"}, "values": {"sites": {"Ru": {"isomer_shift_mm_per_s": -0.48, "quadrupole_coupling_mm_per_s": {"from": 0.16, "to": 0.19}, "Vzz_1e21_V_per_m2": {"from": 2.01, "to": 2.42}, "asymmetry": {"from": 0.09, "to": 0.19}, "Vzz_axis": "at right angles to c", "contact_hyperfine_field_T": null}}}, "ground_state": {"method": "r²SCAN", "program": "dft", "energy_above_hull_meV_per_atom": 0, "magnetic_order": "antiferromagnetic"}, "notes_on_the_results": {"notes": ["At Ru the calculation gives a contact hyperfine field of size 2.4 to 10.7 T.", "By Löwdin's projections, Ru's d orbitals hold 7.50 electrons, and dxy + dx²−y² − (dxz + dyz)/2 − dz² is +0.09, with z along the axis of Vzz. These counts move charge from anions to cations, so they compare only between sites with like neighbours, and to about 0.03 electron. A positive imbalance makes Vzz more positive, but uneven p orbitals, which aren't counted, often outweigh it."]}, "run_times": {"this_property": ["r²SCAN single point with electric field gradients, 2 runs (16 atoms, spin-polarised): 48 s (480 k-points) and 1.8 min (972 k-points) on 16 vCPUs (AMD EPYC).", "r²SCAN single point (16 atoms, 480 k-points, spin-polarised): 70 s on 16 vCPUs (AMD EPYC).", "Together these used 59 vCPU-minutes."]}}